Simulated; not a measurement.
{"formula": "BaSrYSbO6", "space_group": "P222", "property": "elastic stiffness", "method": {"name": "r²SCAN, from the stresses under small strains with the atoms relaxed, at 0 K", "program": "dft", "known_error": "In our tests of r²SCAN on semiconductors and insulators without moments, the bulk modulus was typically 6% from the measured one (167 crystals), and the shear modulus 4%, mostly too high (57)."}, "notes": ["The values leave out spin–orbit coupling.", "The remaining notes are on the crystal's structure and ground state.", "The gap in r²SCAN is typically 20 to 30% too narrow, by our tests."], "caution": "Some of these results are doubtful; see the notes after them.", "structure": {"cell": {"a": 8.356, "b": 8.343, "c": 8.365}, "sites": [["Ba", "1a", 0, 0, 0], ["Ba", "1b", 0.5, 0, 0], ["Ba", "1c", 0, 0.5, 0], ["Ba", "1h", 0.5, 0.5, 0.5], ["Sr", "1d", 0, 0, 0.5], ["Sr", "1e", 0.5, 0.5, 0], ["Sr", "1f", 0.5, 0, 0.5], ["Sr", "1g", 0, 0.5, 0.5], ["Y", "4u", 0.2502, 0.2504, 0.7484], ["Sb", "4u", 0.2499, 0.2508, 0.2529], ["O", "4u", 0.0138, 0.2753, 0.2405], ["O", "4u", 0.2313, 0.2794, 0.4872], ["O", "4u", 0.2232, 0.0146, 0.278], ["O", "4u", 0.2622, 0.2293, 0.0154], ["O", "4u", 0.2816, 0.4857, 0.225], ["O", "4u", 0.4855, 0.2208, 0.2725]], "relaxed_in": "r²SCAN", "starting_structure": "a calculated one from the Materials Project"}, "values": {"bulk_modulus_GPa": null, "shear_modulus_GPa": null, "young_modulus_GPa": null, "poisson_ratio": null, "elastically_stable": null, "elastic_constants_GPa": null, "density_g_per_cm3": 6.06}, "ground_state": {"method": "r²SCAN", "program": "dft", "energy_above_hull_meV_per_atom": 15, "magnetic_order": "none"}, "notes_on_the_results": {"notes": ["A strain of about 1% moves atoms by up to 0.52 Å, too far for the stresses to be taken as linear in it, so there are no reliable elastic constants. The crystal is very soft along that motion, or unstable. Atoms of the site O2, counting that element's sites in the structure's order, move furthest, one of them roughly along b, under the strain ε₁ = −1%, ε₄ = −1.5% (x along a and y in the plane of a and b).", "A linear fit to the stresses all the same gives, in GPa, C₁₁ = 274, C₁₂ = 88.9, C₁₃ = 78.0, C₂₂ = 249, C₂₃ = 90.2, C₃₃ = 258, C₄₄ = 71.6, C₅₅ = 66.3, C₆₆ = 71.6 (atoms relaxed under strains of about 1%, x along a and y in the plane of a and b). Hill's mean of those gives a bulk modulus of 144 GPa and a shear modulus of 76.3 GPa. These numbers may be far off, and don't count as results.", "The remaining notes are on the crystal's structure and ground state.", "Learned potentials relaxed some other structures of this formula and put them higher, and DFT didn't calculate them, so one may still be lower."]}, "run_times": {"this_property": ["r²SCAN relaxation in a fixed cell for the elastic constants, 6 runs (40 atoms, 36 k-points): from 38 s (6 steps) to 3.1 min (10 steps) on 16 vCPUs, summing to 11 min."]}}